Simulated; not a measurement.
{"formula": "Ca2(CO3)F2", "space_group": "Pbcn", "property": "large polarons", "method": {"name": "r²SCAN, by Fröhlich's model and Feynman's solution of it, from the band masses, the Born charges and the vibrations at Γ", "program": "dft", "known_error": "In our tests on six simple semiconductors and halides, the electrons' coupling lay within 20% of the value that follows from measurements in five (listed by Devreese, arXiv:cond-mat/0004497) and was half of it in CuCl (whose measured phonon we took from memory), and holes, edges of d or f bands and compounds of Pb, Bi or Po weren't tested."}, "notes": ["Masses are in electron masses, at the polar phonons' energy from each band edge, and α is the Fröhlich coupling. The model leaves out short-range forces, which can trap a carrier whatever its α.", "Here k is in the reciprocal vectors of the cell that is given.", "The remaining notes are on the crystal's structure and ground state.", "The gap in r²SCAN is typically 20 to 30% too narrow, by our tests."], "structure": {"cell": {"a": 7.618, "b": 7.537, "c": 6.494}, "sites": [["Ca", "8d", 0.1759, 0.1613, 0.0344], ["C", "4c", 0, 0.5281, 0.25], ["O", "4c", 0, 0.6998, 0.25], ["O", "8d", 0.1329, 0.4446, 0.1785], ["F", "8d", 0.1199, 0.1211, 0.3979]], "relaxed_in": "r²SCAN", "starting_structure": "a measured one from the Crystallography Open Database"}, "values": {"electron_frohlich_coupling": null, "electron_polaron_binding_meV": null, "electron_polaron_mass_m_e": null, "hole_frohlich_coupling": 26.7, "hole_polaron_binding_meV": null, "hole_polaron_mass_m_e": null, "mean_longitudinal_polar_phonon_meV": 45}, "ground_state": {"method": "r²SCAN", "program": "dft", "energy_above_hull_meV_per_atom": 10, "magnetic_order": "none"}, "notes_on_the_results": {"notes": ["ε∞ is 2.59 and ε₀ is 14.0, and 1/ε∞ − 1/ε₀, as a mean over directions, is 0.306. The longitudinal polar modes that screen most lie between 9 and 106 meV. One mean stands for them only roughly.", "Electrons, at Γ: the conductivity mass is 4.6, and α uses ⟨√m⟩² = 5.5. Summed over the polar modes, α is 13.67, and with a mean phonon of 44 meV the length √(ħ/2mω) is 4.0 Å. The polaron is bound by 1010 meV, and its mass is 4200. With the band's anisotropy, the coupling is taken to add to the polaron's mass as α = 15.43 would in a round band. By direction and band, the masses run from about 2.8 to 15 or more, so one mass stands for them only roughly. The polaron's binding and mass are unsure, since so strongly coupled a carrier may well trap itself and hop, which a large polaron's model doesn't describe. None of these numbers for the electrons counts as a value, since in r²SCAN another valley at the zone-boundary point k = (0.5, 0.5, 0), or a flat stretch of the band, lies within 0.05 eV of their edge, and the model leaves that out.", "Holes, at a point near k = (0, 0.42, 0): the conductivity mass is 20, and α uses ⟨√m⟩² = 21, over 2 bands. Summed over the polar modes, α is 26.65, and with a mean phonon of 45 meV the length √(ħ/2mω) is 2.0 Å. The polaron is bound by 3500 meV, and its mass is 200000. The bands' mixing, which is left out, would make the polaron heavier. The polaron's binding and mass count as no value, since so strongly coupled a carrier may well trap itself and hop, which a large polaron's model doesn't describe."]}, "run_times": {"this_property": ["r²SCAN DFPT Γ-point phonons, permittivity and Born charges with their ground state (32 atoms, 36 k-points, further k-points of its own for the field's response): 73 s on 16 vCPUs (AMD EPYC).", "r²SCAN single point with band energies, 2 runs (32 atoms, 36 k-points): 17 s (bands at 56 k-points) and 24 s (bands at 99 k-points) on 16 vCPUs (AMD EPYC).", "r²SCAN single point with band energies, 4 runs (32 atoms, 36 k-points): from 15 s (bands at 1 k-point) to 20 s (bands at 4 k-points) on 4 vCPUs (AMD EPYC), summing to 70 s.", "Together these used 35 vCPU-minutes."]}}